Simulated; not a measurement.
{"formula": "CaMn3Sn4O12", "space_group": "Im-3", "property": "band gap", "method": {"name": "HSE06, without phonons or spin–orbit coupling, but for the values that name the coupling", "program": "dft", "known_error": "In our tests on eight chalcogenides of divalent manganese, HSE06 missed the measured gap by 0.3 eV on average, and was about 1 eV too narrow in the one oxide."}, "notes": ["Whether the gap is direct is judged in the zone of the magnetic cell, which is twice as large as the crystal's primitive cell and folds its bands.", "That is with the moments along c, and is only an estimate, since a magnet's band edges may be other states in the two methods.", "The remaining notes are on the crystal's structure and ground state.", "r²SCAN+U can choose the wrong magnetic order, or give one to a crystal that really has none."], "structure": {"cell": {"a": 7.808}, "sites": [["Ca", "2a", 0, 0, 0], ["Mn", "6b", 0, 0.5, 0.5], ["Sn", "8c", 0.25, 0.25, 0.25], ["O", "24g", 0, 0.1836, 0.2998]], "relaxed_in": "r²SCAN+U (U = 1.7 eV on Mn)", "starting_structure": "a calculated one from the Open Quantum Materials Database"}, "values": {"band_gap_eV": 1.83, "gap_type": "indirect, but nearly direct", "least_direct_gap_eV": 1.86, "band_gap_with_spin_orbit_eV": 1.83, "sizes_of_the_largest_moments_within_atomic_spheres_μB": {"Mn": 4.21}}, "ground_state": {"method": "r²SCAN+U", "program": "dft", "energy_above_hull_meV_per_atom": 49, "band_gap_eV": 0.95, "band_gap_with_spin_orbit_eV": 0.96, "magnetic_order": "antiferromagnetic"}, "notes_on_the_results": {"notes": ["Spin–orbit coupling doesn't change the gap in r²SCAN+U on this structure, and so is taken not to change HSE06's."]}, "run_times": {"this_property": ["HSE06 single point with band energies (40 atoms, 3×3×3 k-mesh, bands at 9 k-points, spin-polarised): 75 s on 32 vCPUs (AMD EPYC)."]}}